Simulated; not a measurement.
{"formula": "C22H24Cd2N10O12S2", "space_group": "P-1", "property": "orbital make-up of the electronic states", "method": {"name": "r²SCAN+rVV10, with Löwdin's projections of the states", "program": "our DFT code", "known_error": "In our tests on 61 crystals, our DFT code and VASP agreed within 0.05 eV on a centre and 1 point on a share nine times in ten, but another choice of orbitals often changes a share by 10 to 60% of itself, and typically moves a centre by 0.1 eV, or by 0.3 for an early metal's d and 0.7 for a metal's p."}, "notes": ["Our DFT code projects the states on free atoms' orbitals, made orthogonal by Löwdin's method, and our own script averages over energy, so counts and shares are approximate.", "A shell's centre is the mean energy of the middle 80% of its filled states, over all its element's atoms, and its marks are the means around their 10% and 90% points. Its count includes its share of the bonds, so a formally empty shell has one too.", "What a shell has below the lowest energy that is counted, as in the 2s bands of N, O and F, is left out, so its count can be short.", "In our tests against measurement (in arXiv:1505.05245 and arXiv:2007.11150), r²SCAN put the d states of Zn and Cd 1.6 to 3.2 eV too high.", "Energies are from the valence-band top, and states are counted down to −12 eV, or −17 for Cd 4d. A shell may have gaps between its marks, so its centre is a mean and needn't be a level. Weight in a distant band can pull a mark far out, and the centre too.", "The shares of the highest filled and the lowest empty state are means over any states that are degenerate with them. Those within 0.3 eV can differ, since a flatter band nearby can outweigh that state.", "The rest of the states lies in shells that aren't named, such as most elements' outer s, or in no orbital, as between the atoms. Most metals' empty p shells aren't projected on, so their neighbours' counts and shares take in part of that weight.", "The remaining notes are on the crystal's structure and ground state.", "The gap in r²SCAN+rVV10 is typically 20 to 30% too narrow, by our tests."], "values": {"filled_shells": {"Cd 4d": {"electrons_per_atom": 10.0, "centre_eV": -6.34, "lower_mark_eV": -7.3, "upper_mark_eV": -5.4}, "C 2p": {"electrons_per_atom": 2.8, "centre_eV": -4.68, "lower_mark_eV": -8.8, "upper_mark_eV": -1.1}, "O 2p": {"electrons_per_atom": 4.5, "centre_eV": -3.22, "lower_mark_eV": -8.4, "upper_mark_eV": -0.5}, "N 2p": {"electrons_per_atom": 2.9, "centre_eV": -4.69, "lower_mark_eV": -8.9, "upper_mark_eV": -1.3}, "H 1s": {"electrons_per_atom": 0.6, "centre_eV": -5.22, "lower_mark_eV": -9.0, "upper_mark_eV": -2.3}, "S 3p": {"electrons_per_atom": 3.9, "centre_eV": -2.32, "lower_mark_eV": -6.3, "upper_mark_eV": -0.3}}, "shares_within_0.3_eV_of_the_valence_band_top_percent": {"O 2p": 60, "S 3p": 23, "N 2p": 5, "C 2p": 5, "Cd 4d": 2, "H 1s": 2, "the rest": 3}, "shares_within_0.3_eV_of_the_conduction_band_bottom_percent": {"N 2p": 51, "C 2p": 42, "O 2p": 1, "H 1s": 1, "the rest": 4}, "shares_of_the_highest_filled_state_percent": {"O 2p": 82, "N 2p": 7, "C 2p": 4, "S 3p": 2, "Cd 4d": 2, "H 1s": 1, "the rest": 2}, "shares_of_the_lowest_empty_state_percent": {"N 2p": 50, "C 2p": 43, "H 1s": 1, "O 2p": 1, "the rest": 4}}, "structure": {"cell": {"a": 8.754, "b": 9.49, "c": 9.756, "alpha": 74.52, "beta": 79.7, "gamma": 76.89}, "sites": [["Cd", "2i", 0.0638, 0.1218, 0.1173], ["C", "2i", 0.1622, 0.5868, 0.5465], ["C", "2i", 0.19, 0.0533, 0.428], ["C", "2i", 0.2149, 0.4081, 0.1599], ["C", "2i", 0.2453, 0.2771, 0.2856], ["C", "2i", 0.2827, 0.0534, 0.5288], ["C", "2i", 0.3024, 0.63, 0.4584], ["C", "2i", 0.3438, 0.2834, 0.3805], ["C", "2i", 0.3615, 0.171, 0.5041], ["C", "2i", 0.3567, 0.3054, 0.9112], ["C", "2i", 0.4121, 0.9032, 0.0807], ["C", "2i", 0.4283, 0.1443, 0.9634], ["O", "2i", 0.0653, 0.2859, 0.7361], ["O", "2i", 0.0755, 0.8722, 0.2727], ["O", "2i", 0.0984, 0.0627, 0.8751], ["O", "2i", 0.1709, 0.7454, 1.0052], ["O", "2i", 0.1892, 0.7679, 0.7763], ["O", "2i", 0.3925, 0.656, 0.8904], ["N", "2i", 0.0296, 0.1624, 0.778], ["N", "2i", 0.1704, 0.1628, 0.3092], ["N", "2i", 0.2539, 0.7218, 0.8911], ["N", "2i", 0.3423, 0.0456, 0.0443], ["N", "2i", 0.4155, 0.6624, 0.3875], ["H", "2i", 0.0601, 0.6392, 0.4888], ["H", "2i", 0.1122, 0.4887, 0.1913], ["H", "2i", 0.1298, 0.9618, 0.4408], ["H", "2i", 0.1468, 0.6225, 0.6465], ["H", "2i", 0.174, 0.4661, 0.5705], ["H", "2i", 0.2935, 0.9616, 0.6225], ["H", "2i", 0.3147, 0.4659, 0.1293], ["H", "2i", 0.3403, 0.825, 0.1465], ["H", "2i", 0.3382, 0.3245, 0.7993], ["H", "2i", 0.4065, 0.375, 0.3565], ["H", "2i", 0.4375, 0.1759, 0.5783], ["H", "2i", 0.4391, 0.3755, 0.9129], ["S", "2i", 0.1668, 0.3769, 0.9986]], "relaxed_in": "r²SCAN+rVV10", "starting_structure": "a measured one from the Crystallography Open Database"}, "ground_state": {"method": "r²SCAN+rVV10", "program": "our DFT code", "energy_above_hull_meV_per_atom": 447, "magnetic_order": "none"}, "notes_on_the_results": {"notes": ["The remaining notes are on the crystal's structure and ground state.", "Its volume ends 6% smaller than in the measured structure from which it began. The calculation leaves out thermal and zero-point expansion."]}, "run_times": {"this_property": ["Our DFT code, r²SCAN+rVV10 single point with density of states (72 atoms, 3×3×3 k-mesh, 294-point k-mesh for the density of states): 4.4 min on 16 vCPUs (AMD EPYC)."]}}